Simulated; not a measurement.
{"formula": "Bi2Nb3S6", "space_group": "P6_3/mcm", "property": "Raman spectrum", "method": {"name": "harmonic modes at Γ, from force constants by perturbation theory in r²SCAN", "program": "The DFT code, with our own scripts for the modes and their symmetries", "known_error": "In our tests on 8 metals, half of 23 measured Raman lines were met within 2.1%, but three were 13 to 15% off."}, "notes": ["Only a few kinds of bond are examined in naming a mode's motion, so it may also stretch others.", "The lines' areas aren't calculated.", "The k-points can move a metal's low modes far: in our tests a denser mesh raised one by half in one metal, and made a large imaginary one real in another.", "The vibrations are calculated without spin–orbit coupling, which can shift them with such heavy atoms."], "caution": "Some of these results are doubtful; see the notes after them.", "values": {"lines_allowed_by_symmetry": 14, "strongest_line_cm-1": null, "strongest_line_percent_of_area": null, "strongest_line_efficiency_1e-9_per_cm_per_sr": null, "total_efficiency_1e-9_per_cm_per_sr": null, "lines": [{"frequency_cm-1": 20, "symmetry": "E2g", "kinetic_energy_and_motion": "Nb 59%, S 41%"}, {"frequency_cm-1": 94, "symmetry": "E1g", "kinetic_energy_and_motion": "Bi 99%"}, {"frequency_cm-1": 94, "symmetry": "E2g", "kinetic_energy_and_motion": "Bi 100%"}, {"frequency_cm-1": 171, "symmetry": "E2g", "kinetic_energy_and_motion": "Nb 72%, S 28%"}, {"frequency_cm-1": 174, "symmetry": "E1g", "kinetic_energy_and_motion": "Nb 70%, S 30%"}, {"frequency_cm-1": 196, "symmetry": "A1g", "kinetic_energy_and_motion": "Nb 79%, S 21%"}, {"frequency_cm-1": 255, "symmetry": "E1g", "kinetic_energy_and_motion": "S 100%"}, {"frequency_cm-1": 318, "symmetry": "E2g", "kinetic_energy_and_motion": "S 100%"}, {"frequency_cm-1": 322, "symmetry": "E1g", "kinetic_energy_and_motion": "S 99%; stretches Nb–S"}, {"frequency_cm-1": 325, "symmetry": "E1g", "kinetic_energy_and_motion": "S 72%, Nb 28%; stretches Nb–S"}, {"frequency_cm-1": 333, "symmetry": "E2g", "kinetic_energy_and_motion": "S 72%, Nb 28%; stretches Nb–S"}, {"frequency_cm-1": 353, "symmetry": "E2g", "kinetic_energy_and_motion": "S 59%, Nb 41%; stretches Nb–S"}, {"frequency_cm-1": 371, "symmetry": "A1g", "kinetic_energy_and_motion": "S 83%, Nb 17%; stretches Nb–S"}, {"frequency_cm-1": 391, "symmetry": "A1g", "kinetic_energy_and_motion": "S 96%; stretches Nb–S"}], "optical_modes_by_where_symmetry_allows_them": {"Raman": "3A1g + 5E1g + 6E2g", "infrared": "3A2u + 5E1u", "neither Raman nor infrared": "A1u + 3A2g + 2B1g + 4B1u + 3B2g + 2B2u + 5E2u"}}, "structure": {"cell": {"a": 5.777, "c": 17.4}, "sites": [["Bi", "4d", "1/3", "2/3", 0], ["Nb", "6g", 0.3262, 0, 0.25], ["S", "4e", 0, 0, 0.1585], ["S", "8h", "1/3", "2/3", 0.1619]], "relaxed_in": "r²SCAN", "starting_structure": "a calculated one from the Materials Project"}, "ground_state": {"method": "r²SCAN", "program": "dft", "energy_above_hull_meV_per_atom": 0, "magnetic_order": "none"}, "notes_on_the_results": {"notes": ["In r²SCAN the crystal has no gap, so any laser would be in resonance.", "A separate calculation of its harmonic spectrum, by frozen waves, found no imaginary mode at its own wavevectors."]}, "run_times": {"this_property": ["r²SCAN DFPT Γ-point phonons with their ground state (22 atoms, 243 k-points): 41 min on 16 vCPUs (AMD EPYC)."]}}